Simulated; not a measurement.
{"formula": "GdFePoO6", "space_group": "P-31c", "property": "magnetic ground state among collinear orders", "method": {"name": "r²SCAN+U (U = 2.5 eV on Fe)", "program": "dft", "known_error": "On oxides and halides with a U in our tests, it told rightly whether a magnet has a net moment or is an antiferromagnet in 158 of 184, missed measured ordered moments by 0.3 μB on average, and gave an order to 10 of 11 that really have none."}, "notes": ["The moments are spins alone, and a site's is that within a sphere whose radius is about 0.4 of its atom's shortest bond.", "Nearly all the compounds of Po from which the hull is built are copies of like elements' compounds, so a missing competing phase is likelier than usual.", "Without spin–orbit coupling, the gap in r²SCAN+U of a compound of Pb, Bi or Po can be far wider than the real one, as it is in PbTe and Bi₂Te₃."], "caution": "Some of these results are doubtful; see the notes after them.", "structure": {"cell": {"a": 5.301, "c": 9.942}, "sites": [["Gd", "2b", 0, 0, 0], ["Fe", "2c", "1/3", "2/3", 0.25], ["Po", "2d", "2/3", "1/3", 0.25], ["O", "12i", -0.0018, 0.3583, 0.6377]], "relaxed_in": "r²SCAN+U (U = 2.5 eV on Fe)", "starting_structure": "a guess, made by putting other elements into another crystal's structure, with its cell estimated from like compounds, by learned potentials and a fit to DFT's volumes"}, "values": {"magnetic_order": "ferromagnetic", "kind_of_order_is_decided_in_this_method": false, "net_moment_μB_per_formula_unit": 12.0, "magnetisation_T": 1.16, "site_moments_μB": {"Gd": 6.89, "Fe": 4.02, "O": 0.1}, "list_of_orders": [{"order": "spins opposed in 2/3 of the Fe–Fe pairs at 5.30 Å, 1/3 at 5.84 Å, all of the Gd–Gd pairs at 4.97 Å and half of the Fe–Gd pairs at 3.94 Å", "energy_meV_per_magnetic_atom": -597}, {"order": "spins opposed in none of the Fe–Fe pairs at 5.30 Å, all at 5.84 Å, all of the Gd–Gd pairs at 4.97 Å and half of the Fe–Gd pairs at 3.94 Å", "energy_meV_per_magnetic_atom": -597}, {"order": "spins opposed in none of the Fe–Fe pairs at 5.30 Å, all at 5.84 Å, none of the Gd–Gd pairs at 4.97 Å and half of the Fe–Gd pairs at 3.94 Å", "energy_meV_per_magnetic_atom": -597}, {"order": "Fe opposed to Gd (spins opposed in none of the Fe–Fe pairs at 5.30 Å, none at 5.84 Å, none of the Gd–Gd pairs at 4.97 Å and all of the Fe–Gd pairs at 3.94 Å)", "energy_meV_per_magnetic_atom": -596}, {"order": "parallel spins", "energy_meV_per_magnetic_atom": 0}]}, "ground_state": {"method": "r²SCAN+U", "program": "dft", "energy_above_hull_meV_per_atom": 55}, "notes_on_the_results": {"notes": ["By their coarse meshes of k-points, the list's energies can be several meV off.", "The magnetic order is undecided, since the runs disagree on how the lowest states rank. One of them has a net moment of 7.0 μB per formula unit, and the values are for another.", "This is the lowest state found from eight collinear starts. The list's distances and energies, per Gd or Fe atom, are from rougher runs with fewer k-points, on the structure relaxed from parallel spins. With the two compared states relaxed and with the full k-points, the best other state, with Fe opposed to Gd, lies 430 meV per Gd or Fe atom higher. The list leaves out further states, from −597 up.", "The best other state has relaxed into a structure that differs from the ground state's by a strain of up to 1.8% and shifts of up to 0.08 Å. A start with parallel spins that is relaxed from there reaches no clearly lower form.", "Started afresh as the opposed orders were, parallel spins lie at −597 meV per Gd or Fe atom too, with another filling of the orbitals. So the differences from parallel spins in the list aren't couplings of the spins, and the order is in doubt.", "In the best other state, an ion's large moment is under half of its size here, so that difference isn't a coupling of the spins.", "Its bands and formation energy have no values with spin–orbit coupling, since the further runs for that didn't find the crystal's magnetic state again.", "The sizes of their spin moments in μB with the coupling, and in brackets without it, are: Gd 6.85 (6.88), Fe 0.97 (0.99), net 7.97 (8.00) per formula unit."]}}